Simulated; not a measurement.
{"formula": "ScRh2Pt", "space_group": "P4/mmm", "property": "plasma frequency and Fermi velocity", "method": {"name": "r²SCAN", "program": "The DFT code and BoltzTraP2 26.3.1", "known_error": "In our tests on 28 metals, its plasma frequencies missed the measured ones by 13% in the median and were mostly too high, most of all in the magnets Fe and FeSn, at 1.7 and 2.6 times the measured."}, "notes": ["BoltzTraP2 interpolated the bands from 308 irreducible k-points. The sums over the Fermi surface are at 300 K, without spin–orbit coupling. The plasma frequency is Drude's, unscreened. All electrons are taken to have one mean free path λ, which isn't calculated. Correlations that make electrons heavier are left out."], "values": {"plasma_frequency_eV": 6.08, "rms_fermi_velocity_1e5_m_per_s": 5.23, "resistivity_times_mean_free_path_1e-16_ohm_m2": 7.46, "lowest_plasma_frequency_eV": 5.99, "highest_plasma_frequency_eV": 6.25, "resistivity_times_mean_free_path_along_best_axis_1e-16_ohm_m2": 7.39, "resistivity_times_mean_free_path_along_worst_axis_1e-16_ohm_m2": 7.5}, "structure": {"cell": {"a": 3.944, "c": 3.878}, "sites": [["Sc", "1a", 0, 0, 0], ["Rh", "2e", 0, 0.5, 0.5], ["Pt", "1c", 0.5, 0.5, 0]], "relaxed_in": "r²SCAN", "starting_structure": "a calculated one from the Alexandria database"}, "ground_state": {"method": "r²SCAN", "program": "dft", "energy_above_hull_meV_per_atom": 0, "magnetic_order": "none"}, "notes_on_the_results": {"notes": ["The plasma frequency is 5.99 eV in the ab plane and 6.25 along c, with a root mean square of 6.08. On their own k-mesh, these sums have 0.78 states per eV and atom at the Fermi level.", "The resistivity times λ is 7.50 × 10⁻¹⁶ Ω m² in the ab plane and 7.39 along c, with a harmonic mean of 7.46."]}, "run_times": {"this_property": ["r²SCAN single point with band energies, 3 runs (4 atoms, 686 k-points): from 9 s (bands at 128 k-points) to 11 s (bands at 320 k-points) on 4 vCPUs (AMD EPYC), summing to 30 s.", "BoltzTraP2, band interpolation and Boltzmann transport, 2 runs (4 atoms, 6 bands): 9 s (128 irreducible k-points) and 12 s (308 irreducible k-points) on 4 vCPUs (AMD EPYC).", "Together these used 3.4 vCPU-minutes."]}}